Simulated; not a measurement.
{"formula": "LuNi4B", "space_group": "P6/mmm", "property": "plasma frequency and Fermi velocity", "method": {"name": "r²SCAN", "program": "The DFT code and BoltzTraP2 26.3.1", "known_error": "In our tests on 28 metals, its plasma frequencies missed the measured ones by 13% in the median and were mostly too high, most of all in the magnets Fe and FeSn, at 1.7 and 2.6 times the measured."}, "notes": ["BoltzTraP2 interpolated the bands from 750 irreducible k-points. The sums over the Fermi surface are at 300 K, without spin–orbit coupling. The plasma frequency is Drude's, unscreened. All electrons are taken to have one mean free path λ, which isn't calculated. Correlations that make electrons heavier are left out."], "structure": {"cell": {"a": 4.883, "c": 6.868}, "sites": [["Lu", "1a", 0, 0, 0], ["Lu", "1b", 0, 0, 0.5], ["Ni", "2c", "1/3", "2/3", 0], ["Ni", "6i", 0.5, 0, 0.2906], ["B", "2d", "1/3", "2/3", 0.5]], "relaxed_in": "r²SCAN", "starting_structure": "a calculated one from the Materials Project"}, "values": {"plasma_frequency_eV": 3.76, "rms_fermi_velocity_1e5_m_per_s": 4.14, "resistivity_times_mean_free_path_1e-16_ohm_m2": 15.1, "lowest_plasma_frequency_eV": 2.96, "highest_plasma_frequency_eV": 5.0, "resistivity_times_mean_free_path_along_best_axis_1e-16_ohm_m2": 8.97, "resistivity_times_mean_free_path_along_worst_axis_1e-16_ohm_m2": 23.0}, "ground_state": {"method": "r²SCAN", "program": "dft", "energy_above_hull_meV_per_atom": 0, "magnetic_order": "none"}, "notes_on_the_results": {"notes": ["The plasma frequency is 2.96 eV in the ab plane and 5.00 along c, with a root mean square of 3.76. On their own k-mesh, these sums have 0.37 states per eV and atom at the Fermi level.", "The resistivity times λ is 23.0 × 10⁻¹⁶ Ω m² in the ab plane and 8.97 along c, with a harmonic mean of 15.1."]}, "run_times": {"this_property": ["r²SCAN single point with band energies (12 atoms, 384 k-points, bands at 56 k-points): 21 s on 4 vCPUs (AMD EPYC).", "r²SCAN single point with band energies, 7 runs (12 atoms, 384 k-points): from 11 s (bands at 144 k-points) to 30 s (bands at 320 k-points) on 16 vCPUs (AMD EPYC), summing to 2.2 min.", "BoltzTraP2, band interpolation and Boltzmann transport, 4 runs (12 atoms, 9 bands): from 6 s (144 irreducible k-points) to 12 s (750 irreducible k-points) on 4 vCPUs (AMD EPYC), summing to 31 s.", "Together these used 38 vCPU-minutes."]}}